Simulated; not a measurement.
{"formula": "BaIr2Sn2", "space_group": "I4/mmm", "property": "plasma frequency and Fermi velocity", "method": {"name": "r²SCAN", "program": "The DFT code and BoltzTraP2 26.3.1", "known_error": "In our tests on 28 metals, its plasma frequencies missed the measured ones by 13% in the median and were mostly too high, most of all in the magnets Fe and FeSn, at 1.7 and 2.6 times the measured."}, "notes": ["BoltzTraP2 interpolated the bands from 399 irreducible k-points. The sums over the Fermi surface are at 300 K, without spin–orbit coupling. The plasma frequency is Drude's, unscreened. All electrons are taken to have one mean free path λ, which isn't calculated. Correlations that make electrons heavier are left out."], "caution": "The crystal's structure or ground state is in some doubt; see the notes after the results.", "structure": {"cell": {"a": 4.614, "c": 10.944}, "sites": [["Ba", "2a", 0, 0, 0], ["Ir", "4e", 0, 0, 0.3857], ["Sn", "4d", 0, 0.5, 0.25]], "relaxed_in": "r²SCAN", "starting_structure": "a calculated one from the Open Quantum Materials Database"}, "values": {"plasma_frequency_eV": 4.47, "rms_fermi_velocity_1e5_m_per_s": 4.5, "resistivity_times_mean_free_path_1e-16_ohm_m2": 12.1, "lowest_plasma_frequency_eV": 4.39, "highest_plasma_frequency_eV": 4.61, "resistivity_times_mean_free_path_along_best_axis_1e-16_ohm_m2": 11.7, "resistivity_times_mean_free_path_along_worst_axis_1e-16_ohm_m2": 12.9}, "ground_state": {"method": "r²SCAN", "program": "dft", "energy_above_hull_meV_per_atom": 75, "magnetic_order": "none"}, "notes_on_the_results": {"notes": ["The plasma frequency is 4.39 eV in the ab plane and 4.61 along c, with a root mean square of 4.47. On their own k-mesh, these sums have 0.88 states per eV and atom at the Fermi level.", "The resistivity times λ is 11.7 × 10⁻¹⁶ Ω m² in the ab plane and 12.9 along c, with a harmonic mean of 12.1.", "The remaining notes are on the crystal's structure and ground state.", "Another structure of this formula, one from OQMD in space group P4/nmm, lies 61 meV per atom below the crystal."]}, "run_times": {"this_property": ["r²SCAN single point with band energies, 4 runs (5 atoms, 400 k-points): from 16 s (bands at 66 k-points) to 56 s (bands at 320 k-points) on 4 vCPUs (Intel Xeon), summing to 2.5 min.", "r²SCAN single point with band energies (5 atoms, 400 k-points, bands at 399 k-points): 8 s on 16 vCPUs (Intel Xeon).", "BoltzTraP2, band interpolation and Boltzmann transport, 3 runs (5 atoms, 5 bands): from 5 s (399 irreducible k-points) to 7 s (161 irreducible k-points) on 4 vCPUs (AMD EPYC), summing to 18 s.", "Together these used 14 vCPU-minutes."]}}